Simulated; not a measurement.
{"material": "amorphous SiO₂/largely crystalline HfO₂ with an oxide layer of 75% Dy and 25% Y", "family": "dipole layers between amorphous silica and largely crystalline hafnia", "design": {"dopant": "Y", "codopant": "Dy", "share": 75}, "added_cations_1e14_per_cm2": {"Dy": 5.44, "Y": 1.81}, "method": "Learned potentials made this structure. NEP89 quenched the two films, and PET-MAD relaxed them, and then, with every mass set to 25 u, melted the middle of the stack at 5000 K, held it at 3200 K for 4.5 ps, cooled it to 1400 K in 9 ps and then to 100 K, and relaxed it. r²SCAN in our DFT code at 500 eV (PAW, Γ point, dipole correction) then relaxed it for up to 12 steps, towards 0.12 eV/Å. Atoms tagged 0 stayed where the potentials put them, and those tagged 2 moved as one body. The undoped stacks' and crystalline oxides' values were calculated beforehand in our DFT code, with the same PAW files. A threshold shift is the vacuum step of a blank, which is the same stack with a layer of HfO₂, less this stack's. The learned potential is poor for open 4f shells, so it melted Y in place of Dy, and only the DFT relaxation tells the two apart. There Dy is trivalent, with its 4f electrons held in the core, so their levels are left out of the gap.", "check_against_measurements": "This method missed its check: for six elements, differences between mean shifts were 0.32 V off, where 0.25 was allowed and predicting no change gives 0.44. That supports a large change's direction, and not its size. The other quantities are unchecked. Measured with Dy alone, in other stacks: about −0.25 V from a 1 nm cap, of which an unknown share reached the interface (Van Elshocht et al., Journal of Vacuum Science and Technology B 27, 209, 2009). Measured with Y alone, in other stacks: −0.14 V for 0.1 nm of its oxide, and −0.22 V for 0.7 nm (Zheng et al., IEEE Transactions on Electron Devices, 2022).", "limits": "There is no silicon channel, gate metal or fixed charge, and the layer was put at the interface by hand. The potentials have no explicit long-range electrostatics. PET-MAD's energies favour large dipoles more than r²SCAN's do, so it probably exaggerates differences between layers. The slab's free faces can set its gap. The melt's height is fixed by an assumed volume for each oxide, which the added thickness mostly repeats.", "note": "This is one small glass. Its step scatters from glass to glass by 0.6 to 1.2 V, depending on the layer, so only the mean of many is a prediction. A state's shares are as our DFT code divides it among the atoms, and another division would give other shares.", "caution": "Some of these results are doubtful; see the notes after them.", "zero_of_the_shifts": "The blank only adds HfO₂ to HfO₂, which should shift nothing, yet its vacuum step lies 0.26 ± 0.05 V from that of the stack with no layer, for an unknown cause. So the zero of these shifts is unsure by about that much, and those from the blank were mostly more negative than the measured ones.", "threshold_shift_of_all_cells_V": {"mean": -0.321, "standard_error": 0.068, "cells": 128, "mean_from_the_stack_with_no_layer": -0.056}, "r2SCAN": {"vacuum_step_hafnia_less_silica_eV": -1.11, "slab_gap_eV": 4.449, "highest_filled_state_shares": {"O": 0.95, "Si": 0.0, "Hf": 0.02, "Dy": 0.02, "Y": 0.0}, "lowest_empty_state_shares": {"O": 0.39, "Si": 0.0, "Hf": 0.61, "Dy": 0.0, "Y": 0.0}, "threshold_shift_V": -0.061, "largest_force_left_eV_per_angstrom": 0.089, "dopants": {"Dy": {"effective_coordination_number": 5.73, "oxygen_bond_angstrom": 2.281, "share_of_its_oxygens_on_Si": 0.42, "share_of_its_oxygens_on_Hf": 0.54}, "Y": {"effective_coordination_number": 5.37, "oxygen_bond_angstrom": 2.296, "share_of_its_oxygens_on_Si": 0.27, "share_of_its_oxygens_on_Hf": 0.64}}, "Si_O_Si_bridges": 43, "oxygens_on_one_Si": 10, "O_O_bonds": 0}, "structure_from_the_learned_potentials": {"cell_angstrom": [10.5, 10.5, 29.0], "elements": "O O O O O Si Si O O O O O O O Si O O Si O O O Si Si Si Si O O Si O O O Si O Si O O O O O O O Si O O O Si O Si O O Si Si O O Si O Si O O Si Si O O O Si O Si O O Si O Si Hf Hf Hf Hf Hf O O O O Hf O O Hf O Hf Hf Hf O O O O Hf O Hf O O O O O O O O O O O O O O O Hf Hf O Hf O Hf O O O Hf O Hf O O O O Hf O Hf O Hf Hf Hf O O O O O O O O O Hf Dy Y O O Dy O O Y Dy O O O Dy O O Dy Dy O O O", "tags": "11101111001111100001111010001011000001101101100001000001001011000110000121212121212221212211122211122221221121121221221211112211111121221221221111111111111111111111", "positions_angstrom": [[5.355, 0.022, 10.865], [2.461, 7.284, 10.208], [2.132, 4.716, 9.963], [6.349, 4.383, 5.638], [6.865, 8.933, 9.254], [2.867, 5.861, 10.85], [2.739, 4.933, 13.831], [5.288, 1.995, 12.636], [3.03, 7.819, 5.991], [0.044, 4.913, 8.369], [0.053, 0.544, 9.459], [7.939, 3.306, 12.102], [8.478, 0.98, 11.044], [6.688, 6.124, 11.798], [1.999, 10.198, 11.978], [4.617, 9.996, 6.159], [5.6, 1.878, 5.645], [1.66, 4.864, 8.425], [2.139, 3.711, 7.393], [2.546, 5.808, 12.446], [5.098, 7.973, 10.854], [8.091, 2.544, 10.724], [2.456, 8.667, 9.322], [7.954, 4.515, 5.903], [5.716, 6.506, 10.583], [3.749, 8.804, 8.34], [10.024, 2.492, 7.324], [2.183, 3.877, 5.772], [6.693, 2.743, 9.843], [4.959, 3.397, 7.718], [0.431, 0.198, 12.044], [0.798, 3.018, 15.134], [3.728, 3.622, 5.342], [8.817, 10.15, 6.039], [9.662, 0.844, 5.307], [1.021, 2.878, 5.177], [1.15, 9.013, 8.337], [3.097, 0.916, 12.26], [6.386, 6.391, 9.117], [2.187, 6.271, 7.83], [1.384, 4.056, 13.988], [4.506, 1.264, 11.437], [5.723, 0.973, 8.117], [9.57, 9.044, 10.259], [2.428, 9.798, 10.465], [6.803, 7.678, 8.19], [1.872, 5.429, 5.364], [10.202, 9.527, 8.821], [5.679, 7.827, 7.021], [2.207, 9.066, 13.071], [5.149, 3.364, 6.09], [10.038, 2.383, 5.697], [9.385, 9.998, 7.54], [8.171, 4.303, 7.518], [5.798, 0.552, 6.535], [4.247, 2.178, 10.083], [9.48, 3.697, 8.266], [8.848, 3.365, 5.157], [6.715, 5.095, 19.344], [4.233, 8.568, 6.826], [6.236, 9.178, 10.787], [9.219, 3.179, 9.753], [7.244, 10.468, 6.156], [8.555, 5.945, 5.386], [9.135, 7.288, 6.106], [4.088, 4.027, 13.787], [5.399, 2.348, 8.922], [8.223, 7.359, 7.464], [0.26, 7.228, 6.283], [1.817, 6.752, 6.319], [8.934, 8.699, 5.304], [9.838, 0.134, 10.844], [0.911, 1.369, 23.407], [4.799, 4.792, 19.74], [3.505, 3.119, 22.322], [10.248, 8.582, 19.676], [8.754, 6.619, 22.299], [0.76, 2.889, 19.22], [2.389, 4.867, 22.027], [6.626, 8.023, 19.306], [7.634, 4.87, 22.014], [2.482, 3.5, 17.881], [4.876, 3.123, 23.796], [7.318, 10.113, 23.832], [6.17, 1.367, 23.418], [0.503, 10.345, 18.714], [3.506, 6.62, 22.319], [7.559, 3.304, 18.465], [8.752, 10.118, 22.298], [2.062, 3.116, 23.843], [8.859, 3.158, 20.169], [10.105, 10.393, 15.819], [1.592, 7.971, 19.365], [6.171, 4.868, 23.416], [10.12, 3.118, 23.774], [0.915, 4.866, 23.409], [1.708, 1.669, 15.126], [5.987, 0.876, 15.475], [6.995, 6.189, 16.779], [4.915, 1.375, 21.837], [4.916, 8.369, 21.835], [7.319, 6.619, 23.83], [2.061, 6.619, 23.836], [5.783, 2.741, 19.126], [7.635, 8.368, 22.011], [10.163, 1.372, 21.817], [3.506, 3.234, 20.076], [1.078, 3.78, 16.543], [10.163, 8.373, 21.819], [1.447, 8.143, 16.448], [1.442, 5.321, 18.682], [6.172, 8.366, 23.414], [10.318, 4.691, 19.638], [7.319, 3.12, 23.832], [0.914, 8.37, 23.407], [3.956, 6.641, 20.133], [3.504, 10.122, 22.319], [4.875, 10.122, 23.791], [9.365, 7.922, 17.937], [2.06, 10.119, 23.84], [9.441, 8.565, 16.062], [9.268, 6.61, 20.124], [4.376, 1.278, 19.4], [8.997, 10.11, 20.245], [10.122, 6.62, 23.773], [4.875, 6.62, 23.795], [3.898, 3.172, 16.344], [4.774, 8.498, 19.558], [9.038, 4.839, 18.053], [2.377, 6.988, 17.923], [6.699, 5.165, 14.319], [7.754, 6.648, 18.526], [8.752, 3.12, 22.299], [9.967, 1.323, 19.577], [2.387, 1.371, 22.024], [10.163, 4.867, 21.821], [7.186, 3.354, 16.498], [2.39, 8.372, 22.026], [4.913, 4.873, 21.836], [3.688, 10.086, 20.26], [10.119, 10.124, 23.773], [7.634, 1.368, 22.021], [8.644, 1.602, 18.047], [5.544, 9.658, 16.332], [4.018, 1.738, 14.651], [8.228, 1.257, 15.885], [3.082, 5.963, 15.069], [9.664, 2.907, 15.061], [6.032, 4.108, 12.508], [7.633, 9.4, 16.102], [3.877, 5.167, 17.939], [7.042, 7.461, 13.618], [5.108, 4.949, 15.943], [5.347, 10.332, 18.306], [7.176, 8.956, 12.063], [4.467, 5.45, 10.743], [8.489, 4.928, 15.581], [8.978, 7.11, 14.779], [5.316, 8.155, 14.868], [1.643, 0.066, 16.767], [3.09, 8.177, 14.722], [3.589, 10.149, 15.689], [2.879, 1.474, 18.119], [4.093, 8.031, 17.68]]}, "structure_after_r2SCAN": {"cell_angstrom": [10.5, 10.5, 29.0], "elements": "O O O O O Si Si O O O O O O O Si O O Si O O O Si Si Si Si O O Si O O O Si O Si O O O O O O O Si O O O Si O Si O O Si Si O O Si O Si O O Si Si O O O Si O Si O O Si O Si Hf Hf Hf Hf Hf O O O O Hf O O Hf O Hf Hf Hf O O O O Hf O Hf O O O O O O O O O O O O O O O Hf Hf O Hf O Hf O O O Hf O Hf O O O O Hf O Hf O Hf Hf Hf O O O O O O O O O Hf Dy Y O O Dy O O Y Dy O O O Dy O O Dy Dy O O O", "tags": "11101111001111100001111010001011000001101101100001000001001011000110000121212121212221212211122211122221221121121221221211112211111121221221221111111111111111111111", "positions_angstrom": [[5.337, -0.008, 10.781], [2.421, 7.329, 10.21], [2.101, 4.735, 9.974], [6.349, 4.383, 5.638], [6.886, 8.916, 9.251], [2.816, 5.905, 10.84], [2.626, 4.812, 13.723], [5.289, 1.934, 12.54], [3.03, 7.819, 5.991], [0.044, 4.913, 8.369], [0.025, 0.564, 9.428], [7.912, 3.322, 12.098], [8.444, 0.988, 11.038], [6.73, 6.073, 11.613], [1.943, 10.226, 11.895], [4.617, 9.996, 6.159], [5.6, 1.878, 5.645], [1.66, 4.864, 8.425], [2.139, 3.711, 7.393], [2.496, 5.884, 12.448], [5.086, 7.968, 10.82], [8.08, 2.557, 10.729], [2.453, 8.696, 9.306], [7.954, 4.515, 5.903], [5.687, 6.506, 10.504], [3.749, 8.804, 8.34], [10.024, 2.492, 7.324], [2.183, 3.877, 5.772], [6.651, 2.769, 9.875], [4.959, 3.397, 7.718], [0.402, 0.282, 11.998], [0.736, 2.733, 14.756], [3.728, 3.622, 5.342], [8.817, 10.15, 6.039], [9.662, 0.844, 5.307], [1.021, 2.878, 5.177], [1.15, 9.013, 8.337], [3.091, 0.883, 12.207], [6.308, 6.371, 9.026], [2.187, 6.271, 7.83], [1.32, 3.862, 13.683], [4.483, 1.215, 11.358], [5.723, 0.973, 8.117], [9.571, 9.062, 10.26], [2.413, 9.883, 10.38], [6.803, 7.678, 8.19], [1.872, 5.429, 5.364], [10.202, 9.527, 8.821], [5.679, 7.827, 7.021], [2.064, 8.992, 12.859], [5.149, 3.364, 6.09], [10.038, 2.383, 5.697], [9.385, 9.998, 7.54], [8.171, 4.303, 7.518], [5.798, 0.552, 6.535], [4.211, 2.167, 10.038], [9.48, 3.697, 8.266], [8.848, 3.365, 5.157], [6.614, 4.853, 18.753], [4.233, 8.568, 6.826], [6.239, 9.159, 10.774], [9.199, 3.173, 9.745], [7.244, 10.468, 6.156], [8.555, 5.945, 5.386], [9.135, 7.288, 6.106], [4.031, 4.023, 13.595], [5.389, 2.347, 8.908], [8.223, 7.359, 7.464], [0.26, 7.228, 6.283], [1.817, 6.752, 6.319], [8.934, 8.699, 5.304], [9.81, 0.162, 10.812], [0.816, 1.138, 22.908], [4.74, 4.552, 19.275], [3.411, 2.888, 21.823], [10.194, 8.354, 19.19], [8.659, 6.388, 21.8], [0.679, 2.648, 18.836], [2.294, 4.637, 21.527], [6.497, 7.754, 18.787], [7.539, 4.639, 21.515], [2.403, 3.243, 17.526], [4.782, 2.892, 23.296], [7.224, 9.882, 23.333], [6.076, 1.137, 22.919], [0.438, 10.124, 18.264], [3.412, 6.39, 21.82], [7.465, 3.045, 17.956], [8.657, 9.888, 21.799], [1.968, 2.886, 23.344], [8.744, 2.922, 19.666], [10.046, 10.163, 15.38], [1.5, 7.706, 18.784], [6.076, 4.638, 22.916], [10.026, 2.888, 23.275], [0.82, 4.636, 22.91], [1.684, 1.416, 14.724], [5.959, 0.589, 15.173], [6.979, 6.073, 16.263], [4.821, 1.144, 21.338], [4.821, 8.138, 21.336], [7.225, 6.388, 23.331], [1.966, 6.388, 23.337], [5.734, 2.478, 18.714], [7.54, 8.137, 21.512], [10.068, 1.142, 21.318], [3.43, 2.998, 19.588], [0.966, 3.425, 16.197], [10.069, 8.142, 21.32], [1.293, 7.954, 15.958], [1.33, 5.073, 18.206], [6.078, 8.136, 22.915], [10.204, 4.448, 19.145], [7.224, 2.889, 23.333], [0.82, 8.139, 22.907], [3.861, 6.395, 19.678], [3.409, 9.891, 21.819], [4.78, 9.891, 23.291], [9.262, 7.747, 17.475], [1.965, 9.889, 23.34], [9.525, 8.275, 15.596], [9.184, 6.37, 19.629], [4.315, 1.016, 18.941], [8.902, 9.878, 19.746], [10.027, 6.389, 23.274], [4.78, 6.39, 23.296], [3.866, 2.956, 16.053], [4.648, 8.236, 19.091], [8.953, 4.59, 17.531], [2.298, 6.673, 17.362], [6.626, 5.026, 13.988], [7.689, 6.431, 18.03], [8.657, 2.889, 21.8], [9.861, 1.086, 19.086], [2.293, 1.14, 21.525], [10.068, 4.636, 21.322], [7.022, 3.19, 16.02], [2.295, 8.142, 21.526], [4.819, 4.643, 21.337], [3.574, 9.841, 19.77], [10.024, 9.894, 23.273], [7.54, 1.138, 21.522], [8.577, 1.367, 17.511], [5.505, 9.341, 15.947], [4.024, 1.518, 14.451], [8.199, 0.938, 15.35], [2.826, 5.758, 15.054], [9.616, 2.606, 14.615], [5.907, 4.065, 12.231], [7.599, 9.002, 15.438], [3.78, 4.961, 17.546], [7.064, 7.318, 13.522], [5.122, 4.757, 15.637], [5.291, 10.056, 17.889], [7.175, 8.956, 12.04], [4.409, 5.483, 10.711], [8.471, 4.639, 15.089], [9.089, 6.753, 14.396], [5.181, 7.836, 14.528], [1.587, -0.183, 16.336], [3.014, 7.927, 14.35], [3.573, 9.892, 15.319], [2.802, 1.206, 17.684], [3.979, 7.779, 17.194]]}, "notes_on_the_results": {"known_limit": "Where our DFT code holds a lanthanide's 4f shell in the core, it uses pslibrary's PAW files with an added f projector. That projector was set by agreement with VASP, so a repeat in VASP isn't wholly independent. "}, "run_times": ["melt and quench of 2 cells with the learned potential PET-MAD, 64 runs (164 atoms): 2,912 to 4,964 s each on 4 vCPUs (AMD EPYC, Intel Xeon).", "r²SCAN relaxation in our DFT code, 128 runs (164 atoms): 131 to 1,145 s each on 16 vCPUs (AMD EPYC, Intel Xeon).", "HSE06 single point in our DFT code, 4 runs (164 atoms): 548 to 1,209 s each on 16 vCPUs (AMD EPYC, Intel Xeon)."]}